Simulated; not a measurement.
{"formula": "Mn2Pd8Si", "space_group": "Immm", "property": "magnetic ground state among collinear orders", "method": {"name": "r²SCAN", "program": "dft", "known_error": "On metals of V to Ni other than oxides and halides in our tests, it told rightly whether a magnet has a net moment or is an antiferromagnet in 82 of 96, made strong magnets' net moments 14% too large on average, and gave moments to 13 of 22 that have no magnetic order. Its competing phases and elements may have used any of our builds. Put on one zero, their energies agreed within 0.13 meV per atom in nine of ten, but about one magnetic run in fifty ended in another state."}, "notes": ["The moments are spins alone, and a site's is that within a sphere whose radius is about 0.4 of its atom's shortest bond.", "A label such as Pd2 counts that element's sites, in the structure's order.", "Plain r²SCAN's moments in the antiferromagnetic metals that we tested were about right where the measured ones are large, but 1 to 2 μB too high where those are about 2 μB or less. Plain r²SCAN also gives moments, small or large, to many metals that have no magnetic order."], "caution": "Some of these results are doubtful; see the notes after them.", "structure": {"cell": {"a": 4.425, "b": 5.649, "c": 13.264}, "sites": [["Mn", "4i", 0, 0, 0.1885], ["Pd", "4g", 0, 0.2475, 0], ["Pd", "4j", 0.5, 0, 0.3161], ["Pd", "8l", 0, 0.2596, 0.3651], ["Si", "2c", 0.5, 0.5, 0]], "relaxed_in": "r²SCAN", "starting_structure": "a calculated one from the Alexandria database"}, "values": {"magnetic_order": "antiferromagnetic", "kind_of_order_is_decided_in_this_method": true, "net_moment_μB_per_formula_unit": 0.0, "site_moments_μB": {"Mn": [4.17, -4.17], "Pd2": [0.13, -0.13], "Pd3": [0.08, -0.08]}, "list_of_orders": [{"order": "the ground state's order (spins opposed in none of the Mn–Mn pairs at 3.93 Å, none at 4.42 Å and all at 5.03 Å)", "energy_meV_per_magnetic_atom": -30}, {"order": "spins opposed in half of the Mn–Mn pairs at 3.93 Å, all at 4.42 Å and none at 5.03 Å", "energy_meV_per_magnetic_atom": -14.2}, {"order": "spins opposed in half of the Mn–Mn pairs at 3.93 Å, all at 4.42 Å and all at 5.03 Å", "energy_meV_per_magnetic_atom": -10.3}, {"order": "spins opposed in all of the Mn–Mn pairs at 3.93 Å, none at 4.42 Å and none at 5.03 Å", "energy_meV_per_magnetic_atom": -10.2}, {"order": "parallel spins", "energy_meV_per_magnetic_atom": 0}]}, "ground_state": {"method": "r²SCAN", "program": "dft", "energy_above_hull_meV_per_atom": 56}, "notes_on_the_results": {"notes": ["By their coarse meshes of k-points, the list's energies can be several meV off.", "Spins are parallel out to 4.43 Å, and opposed in all of the Mn–Mn pairs at 5.00 Å and in none at 5.65 Å. The spins form (001) layers 1.6 to 5.0 Å apart, two up and two down.", "This is the lowest state found from ten collinear starts. The list's distances and energies, per Mn, are from rougher runs with fewer k-points, on the structure relaxed from parallel spins. With the two compared states relaxed and with the full k-points, this state lies 33 meV per Mn below parallel spins. The list leaves out further states, from −9.7 up."]}}